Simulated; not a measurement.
{"step": "CH3OH* → CH2OH* + H*", "covered_by": "F*, 4 in the cell, or 3.9 a nm²", "face": "Ir(111)", "about": "Part of a network of reactions for the thermal atomic layer deposition of Ir on itself. The slab was cut from the crystal at rev-vdW-DF2's lattice (a = 3.859 Å), and is 11.1 Å thick, with its lowest 67% of atoms held. In rev-vdW-DF2's tests of this slab with Cl, CO and an adatom, a finer k-mesh than the energies' moved an energy of adsorption by up to 0.02 eV (1.0%), a wider cell (where the site was the same) by 0.05 eV (2.3%), and more held layers by 0.06 eV (2.9%), where the percentages are of those energies' mean size.", "method": "Plane-wave PAW DFT in our DFT code. rev-vdW-DF2 made the structures and vibrations, from starts that learned potentials proposed, and r²SCAN+rVV10, optB88-vdW and RPBE are single points on those structures. optB88-vdW is close kin to rev-vdW-DF2, so their agreement shows little. RPBE has no dispersion, so it binds large fragments too weakly, to the slab and to each other. A star marks what is adsorbed. Energies are electronic, with no zero-point energy unless they say so. PET-MAD ran with D3 dispersion. The slab is Ir96, with its lowest 64 atoms held, in a cell of 1.03 nm² by 27.5 Å, with a dipole correction. Its k-mesh is 2×2 shifted for structures and 3×3 shifted for energies, which are extrapolated from a Gaussian smearing of 0.2 eV. Each energy had a search for lower electronic states. rev-vdW-DF2's also tested for a magnet, and the other methods have spin only where it found one. In a bond or a structure the slab's atoms are marked (s) and the layer's (l), and z is from the slab's highest atom under the layer alone. Atoms count as bonded within 1.22 times the sum of their covalent radii plus 0.1 Å, and hollows of different stacking aren't told apart. Wavenumbers are with the slab held still, so by the reduced mass the stretch of a bond to one of its atoms is too low, by up to about half where that atom is much the lighter. The layer is held still too, so the stretch of a heavy atom's bond to one of its light atoms can be several times too low. The layer's copies are spectators, and whatever the equation names is added to them. Every structure has that same count, which stay whole on the slab but are arranged anew, and its energy is taken against the layer alone, as its own search arranged it, which needn't be the lowest way. What is added can squeeze the spectators into the rest of a small cell, which can cost more than on a wide face at this coverage. Only a metal atom that is added, bare or in a complex, may bond to spectators, and not if one of its ligands is their like. Any other bond to one counts as another species, and so as another step. Whether such a layer would form, or last at a process's temperature, isn't tested here. Each reactant and product is at its lowest found, in a cell of its own with the whole layer.", "the_layer_alone_in_rev-vdW-DF2": {"copies_by_their_bonds": {"F to 1 Ir": 4}}, "search": "The learned potential PET-MAD began 18 scans and 40 guesses with the bonds half made, tried tops in 112 further arrangements of the spectators, and refined the lowest. DFT tried 2 of its lowest paths, and a lower one may exist. Moves between sites, of the spectators too, are taken to be faster than the step.", "known_errors": ["Against 15 barriers of small molecules on Ru, Rh, Ir and NiAl, derived from measurements (three are those of functionals that match molecular beams, one of them RPBE), the mean absolute error was 0.41 eV (46% of the mean size) in rev-vdW-DF2, 0.50 (55%) in r²SCAN+rVV10, 0.35 (39%) in optB88-vdW and 0.16 (18%) in RPBE. On average rev-vdW-DF2 put the 7 from the gas 0.56 eV (77%) too low, the 5 splittings on the surface 0.29 eV (31%) too low and the 3 recombinations 0.28 eV (22%) too high. In rev-vdW-DF2, 29 differences between them of over 0.2 eV (0.87 on average) were 58% off, and 86% had the right sign. So rev-vdW-DF2 missed our pass mark (0.2 eV and 25%, with differences under 50% off and 85% right in sign). RPBE met it. Trends between faces are barely tested. No measured case had a halogen, a precursor or a large ligand, or was on Mo or a silicide.", "That check is of clean faces. Among spectators only two values were checked, water's binding among O on Ru and CO's barrier to burning among O on Rh (with 0.44 of a layer, against the measured 0.5), and the mean absolute error was 0.18 eV (20% of the mean size) in rev-vdW-DF2, 0.33 (37%) in r²SCAN+rVV10, 0.18 (21%) in optB88-vdW and 0.27 (30%) in RPBE. These are too few for a pass.", "A lower arrangement may exist. A fragment that is no step's reactant has seldom had such a start.", "Of 161 random states and tops on covered faces, a search twice as long from another seed found one lower by over 0.1 eV for 29 (18%), by 1.12 eV at most, and only a higher one for 25. It found one for 1 of the 2 that had none.", "In 14 random cases with no spin in the narrower cells, VASP's r²SCAN+rVV10 gave the saddles' heights over their two ends within 0.008 eV of this program's on average (1.0% of their mean size), and 0.04 eV at worst."], "outcome": "The top is a saddle that was converged on DFT's forces, with a negative curvature along its mode. DFT relaxations from its two sides gave the structures before and after it. Those could stop at 0.05 eV/Å, so either may be a shelf and no true minimum.", "top_above_the_reactants_eV": {"covered": {"rev-vdW-DF2": 0.8, "r²SCAN+rVV10": 0.73, "optB88-vdW": 0.91, "RPBE": 0.99, "range": "0.26 eV, 30% of their mean size (0.18 eV without RPBE)"}, "clean": {"rev-vdW-DF2": 0.72, "r²SCAN+rVV10": 0.75, "optB88-vdW": 0.81, "RPBE": 0.75}}, "top_above_the_free_molecule_eV": {"covered": {"rev-vdW-DF2": -0.75, "r²SCAN+rVV10": -1.07, "optB88-vdW": -0.68, "RPBE": 0.28, "range": "1.35 eV, 194% of their mean size (0.39 eV without RPBE)", "signs": "differ, but only by RPBE's"}, "clean": {"rev-vdW-DF2": 0.02, "r²SCAN+rVV10": -0.15, "optB88-vdW": 0.08, "RPBE": 0.71}}, "top_above_the_products_eV": {"covered": {"rev-vdW-DF2": 0.83, "r²SCAN+rVV10": 0.85, "optB88-vdW": 0.86, "RPBE": 0.79, "range": "0.07 eV, 8% of their mean size (0.03 eV without RPBE)"}, "clean": {"rev-vdW-DF2": 0.95, "r²SCAN+rVV10": 1.07, "optB88-vdW": 0.97, "RPBE": 0.76}}, "reaction_energy_eV": {"covered": {"rev-vdW-DF2": -0.03, "r²SCAN+rVV10": -0.12, "optB88-vdW": 0.04, "RPBE": 0.2, "range": "0.32 eV, of values near zero (0.16 eV without RPBE)", "signs": "differ"}, "clean": {"rev-vdW-DF2": -0.22, "r²SCAN+rVV10": -0.32, "optB88-vdW": -0.16, "RPBE": -0.01}}, "rise_of_the_top_from_the_clean_face_eV": {"rev-vdW-DF2": -0.76, "r²SCAN+rVV10": -0.92, "optB88-vdW": -0.76, "RPBE": -0.42, "range": "0.50 eV, 70% of their mean size (0.16 eV without RPBE)", "signs": "agree"}, "rates": {"about": "By transition-state theory, at kT/h over the highest in free energy of the top and the two sides, with no tunnelling, diffusion or count of equivalent paths. Where two fragments meet, a constant is per site, and is to be multiplied by both coverages. The adsorbate's atoms vibrate harmonically on a rigid slab, with imaginary modes and those under 50 cm⁻¹ raised to that, which understates the entropy of what is loosely bound. They leave out the layer's own vibrations and the entropy of its arrangements.", "°C": [200, 300, 400], "forward": {"rev-vdW-DF2_zero_point_change_to_the_top_eV": -0.14, "rev-vdW-DF2_prefactor_over_the_top_at_300_°C_per_s": "2.3e+12", "log10_rate_constant_per_s": {"rev-vdW-DF2": [5.2, 6.5, 7.4], "r²SCAN+rVV10": [6.0, 7.1, 7.9], "optB88-vdW": [4.1, 5.6, 6.6], "RPBE": [3.2, 4.9, 6.0], "range": [2.8, 2.2, 1.9], "range_without_RPBE": [1.9, 1.5, 1.3]}}, "backward": {"rev-vdW-DF2_zero_point_change_to_the_top_eV": -0.03, "rev-vdW-DF2_prefactor_over_the_top_at_300_°C_per_s": "8.8e+12", "log10_rate_constant_per_s": {"rev-vdW-DF2": [4.3, 5.8, 6.9], "r²SCAN+rVV10": [4.1, 5.7, 6.8], "optB88-vdW": [4.0, 5.6, 6.7], "RPBE": [4.8, 6.3, 7.3], "range": [0.8, 0.7, 0.6], "range_without_RPBE": [0.3, 0.2, 0.2]}}, "from_the_gas": {"about": "Of an ideal gas that is trapped at every collision, and then either leaves or takes this step, on 15 sites a nm². It assumes a free way to where the path begins, which may be a ready hole in the layer, so the real chance may be orders of magnitude lower.", "collisions_per_site_and_s_at_10_Pa": [14000.0, 13000.0, 12000.0], "log10_chance_per_collision_if_the_way_in_is_free": {"rev-vdW-DF2": [0.0, 0.0, 0.0], "r²SCAN+rVV10": [0.0, 0.0, 0.0], "optB88-vdW": [0.0, 0.0, -0.1], "RPBE": [-7.3, -6.9, -6.5], "range": [7.3, 6.9, 6.5], "range_without_RPBE": [0.0, 0.0, 0.1]}}}, "in_rev-vdW-DF2": {"apart": {"CH3OH*": "O to 1 Ir", "CH2OH*": "C to 1 Ir; O to 1 Ir", "H*": "H to 1 Ir"}, "along_the_path": {"before": {"eV_against_the_top_on_the_structures_mesh": -0.8, "parting_C1–H4_Å": 1.1, "bonded": "O to 1 Ir"}, "top": {"eV_against_the_top_on_the_structures_mesh": 0.0, "parting_C1–H4_Å": 1.47, "bonded": "C to 1 Ir; H to 1 Ir; O to 1 Ir"}, "after": {"eV_against_the_top_on_the_structures_mesh": -0.66, "parting_C1–H4_Å": 2.64, "bonded": "C to 1 Ir; H to 3 Ir; O to 1 Ir"}}, "at_the_top": {"bonds_to_the_slab_Å": {"C1–Ir(s)": [2.32], "H4–Ir(s)": [1.64], "O5–Ir(s)": [2.2]}, "own_bonds_Å": {"C1–H2": 1.09, "C1–H3": 1.1, "C1–O5": 1.42, "O5–H6": 1.02}, "bader_charge_e": 0.26, "bader_charges_e": {"C1": 0.38, "H2": 0.1, "H3": 0.1, "H4": 0.06, "O5": -1.01, "H6": 0.65}, "work_function_eV": {"the_layer_alone": 6.85, "with_it": 5.97}, "wavenumbers_cm-1": "723i 183 191 256 320 370 563 796 923 954 1137 1227 1341 1399 2051 2912 2948 3047", "to_the_nearest_spectators_Å": ["H6–F(l) 1.62", "H6–F(l) 2.18", "H2–F(l) 3.37"], "structure_Å": "C1 0.00 0.00 2.26; H2 -0.98 0.47 2.37; H3 0.24 -0.61 3.15; H4 0.08 -1.33 1.64; O5 1.00 1.00 2.11; H6 1.89 0.52 2.27; Ir(s) -0.20 -0.84 0.10; Ir(s) 1.14 1.53 -0.02; F(l) 2.59 -0.91 1.98; F(l) 3.77 1.57 1.94; F(l) -4.15 1.55 1.94"}}, "doubts": ["The barrier to getting through the layer from the gas has no estimate here, and may be what limits this step."], "run_times": ["a search for a fragment's layers with the learned potential PET-MAD (118 atoms): 2,085 s on 16 vCPUs (AMD EPYC).", "anneals by molecular dynamics, and relaxations with a learned potential, and not DFT (100 atoms): 118 s on one shared H100.", "relaxations with a learned potential, and not DFT (100 atoms): 1 s on one shared H100.", "rev-vdW-DF2 relaxation of a slab in our DFT code, 4 runs (100 atoms): 71 to 102 s each on 16 vCPUs (AMD EPYC).", "rev-vdW-DF2 single point on a slab in our DFT code, with a search for lower electronic states, 3 runs (100 to 106 atoms): 67 to 1,484 s each on 16 vCPUs (AMD EPYC, Intel Xeon).", "a search for a fragment's poses with the learned potential PET-MAD (102 atoms): 256 s on 16 vCPUs (AMD EPYC).", "a search for a step's saddles with the learned potential PET-MAD, 2 runs (102 to 106 atoms): 1,053 to 4,095 s each on 16 vCPUs (AMD EPYC, Intel Xeon).", "a search for a fragment's poses among spectators with the learned potential PET-MAD (106 atoms): 358 s on 16 vCPUs (Intel Xeon).", "rev-vdW-DF2 search for a saddle and its ends in our DFT code, with the learned potential PET-MAD choosing the steps (106 atoms): 964 s on 16 vCPUs (AMD EPYC).", "r²SCAN+rVV10 single point on a slab in our DFT code, with a search for lower electronic states, 2 runs (100 to 106 atoms): 230 to 292 s each on 16 vCPUs (AMD EPYC).", "optB88-vdW single point on a slab in our DFT code, with a search for lower electronic states, 2 runs (100 to 106 atoms): 64 to 370 s each on 16 vCPUs (AMD EPYC, Intel Xeon).", "RPBE single point on a slab in our DFT code, with a search for lower electronic states, 2 runs (100 to 106 atoms): 48 to 229 s each on 16 vCPUs (AMD EPYC, Intel Xeon).", "rev-vdW-DF2 force constants of an adsorbate by finite differences in our DFT code (106 atoms): 3,134 s on 16 vCPUs (Intel Xeon)."]}